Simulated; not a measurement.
{"material": "amorphous Ge₃₇Te₃₈Se₂₅", "family": "selector and phase-change alloys", "design": {"base": "Ge", "second": "Se", "second_percent": 25, "third": "Te", "third_percent": 38, "fourth": null, "fourth_percent": 0}, "nominal_atomic_percent": {"Ge": 37.0, "Se": 25.0, "Te": 38.0}, "method": "One cell of this glass, which learned potentials quenched from the melt and DFT then relaxed. One cell's values scatter about the glass's. The melts were cooled under a load, which was chosen to bring six trial glasses near their measured densities. So fast a quench leaves more disorder than a real glass has, and the composition may really crystallise or unmix. VASP then calculated the cells in r²SCAN+rVV10 at one k-point, without spin. A cell counts as relaxed if no force is over 0.15 eV/Å. A learned potential proposes how the ions follow a strain or a field, and directions in which it slides are pinned. That can leave one cell's modulus a fifth too high. The moduli are Voigt's averages, an upper bound. Neighbours are counted within 0.4 Å of the sum of their covalent radii but not across four-membered rings, and their means are over the atoms. The mean bond length averages each kind of bond's median. The formation energy is from the elements' crystals and molecules, whose runs had their own cutoff and k-meshes, with no correction. The electrons' responses are plain r²SCAN's. The spectrum is of independent electrons on a finer mesh, with the empty bands raised by HSE06's shift. Tauc's line is fitted where α is 100,000 to 400,000 per cm. The index is at 1550 nm, from that spectrum alone. The index leaves out the defects' absorption, below the Tauc gap or under 0.25 eV in r²SCAN. A nearly gapless cell's index can be a fifth from the others'.", "check_against_measurements": {"summary": "Against measurements on chalcogenide films and glasses, this method's mean error, and its root-mean-square error in a change, were: density 3% low and 4% (32 cases, and 1 with no value); Young's modulus 14% low and 20% (32 cases); index 7% high and 11% (18 cases); dielectric constant κ 4% high and 24% (8 cases, and 2 with no value); Tauc gap 22% low and 29% (27 cases). Over amorphous materials of all sorts, they were 1% high and 2% for 50 bond lengths, and 1% high and 13% for 53 coordination numbers. Between like materials the Tauc gap did no better than predicting no change. There were too few cases to judge dielectric constant κ. No formation energy or thermal conductivity was compared.", "properties": {"density": {"bar": "met", "least_change_taken_as_resolved": "10%"}, "Young's modulus": {"bar": "missed, with an error in a change of 20%, against a bar of 13% and 44% for predicting no change", "least_change_taken_as_resolved": "22%"}, "refractive index": {"bar": "missed, with an error in a change of 11%, against a bar of 3.5% and 22% for predicting no change", "least_change_taken_as_resolved": "13%"}, "mean bond length": {"bar": "missed, with an error in a change of 2.7% among films, against a bar of 2% and 22% for predicting no change", "least_change_taken_as_resolved": "4%"}, "mean coordination number": {"bar": "missed, with an error in a change of 13% (15% among films), against a bar of 10% and 69% for predicting no change", "least_change_taken_as_resolved": "17%"}}, "failed": {"Tauc gap, between like materials": "an error in a change of 29%, against a bar of 9% and 24% for predicting no change"}}, "atoms_in_the_cell": {"Ge": 37, "Se": 25, "Te": 38}, "density_g_per_cm3": 5.13, "youngs_modulus_gpa": 24.7, "mean_coordination": 2.78, "mean_bond_length_angstrom": 2.582, "formation_energy_ev_per_atom": -0.039, "bulk_modulus_gpa": 18.929, "shear_modulus_gpa": 9.63, "failures": [], "structure_from_the_learned_potential": {"cubic_cell_side_angstrom": 14.497, "positions_angstrom": {"Ge": [[7.164, 8.319, 10.396], [0.534, 2.909, 5.722], [7.54, 3.952, 10.733], [10.607, 14.196, 7.416], [0.647, 3.422, 13.243], [3.367, 11.136, 13.426], [0.203, 9.4, 4.899], [3.178, 13.625, 8.101], [5.462, 5.989, 7.9], [1.714, 10.461, 8.147], [3.73, 2.819, 8.144], [0.196, 6.799, 7.579], [7.425, 1.522, 13.617], [1.693, 0.12, 0.475], [10.113, 11.315, 14.122], [11.537, 0.6, 14.38], [10.857, 2.621, 9.664], [8.733, 1.216, 2.854], [0.559, 12.832, 5.309], [9.587, 0.786, 12.689], [4.411, 11.802, 4.859], [9.587, 7.899, 13.323], [8.867, 11.687, 11.938], [10.067, 10.604, 10.067], [13.095, 14.428, 7.948], [14.411, 12.718, 0.356], [4.107, 8.699, 2.279], [1.249, 5.673, 9.599], [3.346, 1.106, 13.273], [4.937, 0.869, 2.045], [6.148, 8.862, 14.035], [12.036, 7.181, 1.218], [13.188, 8.796, 10.004], [1.189, 8.525, 13.322], [1.379, 5.835, 1.331], [12.153, 0.856, 4.52], [13.363, 5.301, 10.554]], "Se": [[5.258, 8.12, 8.958], [1.828, 8.376, 6.666], [1.716, 2.027, 11.693], [8.647, 13.865, 10.949], [12.621, 8.073, 7.812], [12.391, 7.257, 11.606], [9.754, 3.123, 11.765], [13.943, 14.094, 3.573], [2.054, 5.379, 13.582], [1.742, 11.222, 4.048], [3.649, 8.893, 12.666], [12.889, 13.408, 13.161], [11.655, 4.713, 8.887], [10.25, 6.003, 0.255], [10.345, 13.935, 5.021], [0.974, 11.149, 13.244], [2.048, 0.012, 6.184], [6.014, 2.605, 12.033], [4.64, 4.492, 9.585], [12.969, 3.949, 12.5], [2.847, 14.431, 2.589], [4.714, 0.777, 8.883], [12.733, 2.063, 6.522], [12.39, 10.966, 10.465], [13.546, 5.36, 1.575]], "Te": [[1.125, 3.035, 8.377], [4.613, 9.088, 4.792], [9.35, 3.191, 4.592], [2.443, 4.286, 3.097], [11.52, 8.342, 3.567], [7.699, 9.342, 5.336], [1.515, 8.414, 1.818], [0.09, 2.128, 0.938], [1.233, 8.745, 10.34], [6.073, 13.999, 0.089], [4.976, 3.524, 1.835], [7.216, 6.581, 12.375], [9.193, 11.957, 7.894], [3.972, 5.739, 5.717], [8.109, 6.56, 4.996], [9.425, 8.242, 9.155], [7.975, 5.367, 7.527], [9.922, 13.388, 1.24], [5.602, 6.864, 1.403], [11.451, 2.739, 2.859], [7.099, 12.131, 3.971], [13.626, 11.223, 6.748], [12.705, 0.98, 10.329], [1.591, 13.078, 10.1], [8.61, 9.516, 0.842], [4.647, 3.079, 5.741], [4.725, 11.044, 1.207], [12.557, 9.362, 14.294], [10.304, 10.32, 5.872], [8.99, 1.667, 8.128], [14.225, 5.583, 5.272], [13.053, 11.029, 1.996], [4.553, 11.484, 7.625], [11.372, 6.089, 5.108], [3.884, 13.348, 11.798], [7.892, 3.143, 1.079], [6.399, 0.326, 4.191], [6.523, 10.674, 11.361]]}}, "structure_relaxed_by_dft": {"cubic_cell_side_angstrom": 14.547, "positions_angstrom": {"Ge": [[7.085, 8.309, 10.532], [0.496, 2.926, 5.721], [7.534, 4.058, 10.771], [10.586, 14.348, 7.388], [0.544, 3.359, 13.353], [3.466, 11.08, 13.348], [0.009, 9.569, 5.459], [3.294, 13.747, 8.113], [5.483, 6.085, 7.818], [1.981, 10.412, 8.424], [3.707, 2.885, 8.14], [0.202, 6.735, 7.676], [7.46, 1.496, 13.549], [1.635, 0.046, 0.427], [10.296, 11.373, 14.123], [11.586, 0.617, 14.276], [10.815, 2.658, 9.663], [8.787, 1.237, 2.877], [0.665, 12.932, 5.501], [9.606, 0.746, 12.549], [4.541, 11.929, 4.771], [9.571, 7.938, 13.382], [8.782, 11.882, 12.105], [9.99, 10.7, 10.258], [13.07, 0.142, 7.828], [14.473, 12.716, 0.189], [4.191, 8.647, 2.383], [1.215, 5.608, 9.74], [3.287, 1.146, 13.307], [4.913, 0.716, 1.94], [6.195, 8.893, 14.149], [12.106, 7.182, 1.207], [13.058, 8.665, 10.06], [1.149, 8.527, 13.397], [1.376, 5.823, 1.348], [12.173, 0.928, 4.5], [13.345, 5.235, 10.653]], "Se": [[5.242, 8.165, 9.001], [1.82, 8.352, 6.786], [1.618, 2.008, 11.75], [8.528, 13.935, 10.804], [12.674, 8.012, 7.809], [12.179, 7.123, 11.636], [9.74, 3.174, 11.775], [13.977, 14.076, 3.753], [1.999, 5.291, 13.644], [1.628, 11.165, 4.296], [3.672, 8.876, 12.513], [12.974, 13.468, 13.056], [11.718, 4.688, 8.879], [10.27, 6.032, 0.277], [10.343, 14.059, 4.989], [1.06, 11.153, 13.155], [2.202, 0.094, 6.182], [6.022, 2.623, 12.004], [4.62, 4.598, 9.528], [12.918, 3.881, 12.606], [2.842, 14.235, 2.477], [4.755, 0.895, 8.944], [12.642, 2.296, 6.435], [12.358, 10.861, 10.591], [13.596, 5.352, 1.651]], "Te": [[1.084, 2.989, 8.403], [4.691, 9.171, 4.877], [9.392, 3.362, 4.513], [2.486, 4.226, 3.054], [11.729, 8.398, 3.528], [7.757, 9.478, 5.426], [1.594, 8.381, 1.928], [0.041, 2.05, 1.02], [1.058, 8.6, 10.528], [6.182, 13.958, 14.506], [4.977, 3.38, 1.74], [7.196, 6.544, 12.53], [9.237, 12.102, 8.0], [4.05, 5.778, 5.566], [8.143, 6.718, 4.918], [9.333, 8.4, 9.252], [8.027, 5.527, 7.427], [10.047, 13.494, 1.203], [5.721, 6.847, 1.486], [11.395, 2.729, 2.714], [7.221, 12.195, 3.967], [14.03, 11.572, 7.398], [12.652, 0.98, 10.286], [1.758, 13.127, 10.163], [8.619, 9.614, 0.845], [4.684, 3.103, 5.746], [4.759, 10.973, 1.154], [12.76, 9.23, 14.192], [10.422, 10.425, 6.117], [8.962, 1.748, 8.097], [14.341, 5.622, 5.295], [13.282, 10.961, 1.824], [4.76, 11.705, 7.529], [11.462, 6.104, 5.012], [4.029, 13.427, 11.919], [7.904, 3.125, 0.978], [6.313, 0.295, 4.147], [6.475, 10.634, 11.603]]}}, "run_times": ["melt and quench on a learned NEP in LAMMPS, and an anneal on PET-MAD-S 1.6, 6 runs (100 atoms): 743 to 975 s each on 4 vCPUs (AMD EPYC, Intel Xeon).", "r²SCAN+rVV10 relaxation in VASP, 6 runs (100 atoms): 649 to 1,150 s each on 16 vCPUs (AMD EPYC, Intel Xeon).", "r²SCAN response to a field in VASP, with no result, 2 runs: 128 to 4,431 s each on 16 vCPUs (AMD EPYC, Intel Xeon).", "r²SCAN+rVV10 elastic constants in VASP, 6 runs (100 atoms): 875 to 1,316 s each on 16 vCPUs (AMD EPYC, Intel Xeon).", "HSE06 levels in VASP, 4 runs (100 atoms): 194 to 306 s each on 16 vCPUs (AMD EPYC, Intel Xeon).", "r²SCAN optical spectrum in VASP, 4 runs (100 atoms): 523 to 746 s each on 16 vCPUs (AMD EPYC, Intel Xeon).", "r²SCAN response to a field in VASP, 2 runs (100 atoms): 1,836 to 2,577 s each on 16 vCPUs (AMD EPYC, Intel Xeon).", "r²SCAN+rVV10 force constants in VASP, 2 runs (100 atoms): 889 to 1,137 s each on 16 vCPUs (AMD EPYC)."]}